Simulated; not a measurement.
{"molecule": "LuMe", "what": "How methyllutetium ionises, takes up an electron and breaks into ions, in the gas", "formula": "CH3Lu", "ligands": {"Me": "methyl"}, "about": "Each species is calculated as one molecule in vacuum, in its lowest form found. Molecules are chosen to fill series, and some have never been made.", "series": ["The ions of MMe, in the gas", "The ions of LuX, in the gas", "The ions of LuMeₙ, in the gas", "Ions by the loss of Me from MMe, in the gas", "Ions by the loss of X from LuX, in the gas", "Ions by the loss of Me from LuMeₙ, in the gas"], "method": {"program": "PySCF 2.15.1, with density fitting. Our own code converges most of its orbitals, by direct minimisation, moves the atoms, and does some of its sums in a faster order.", "structures": "Relaxed in ωB97X-D3(BJ) and def2-TZVP (def2-SVP on C and H past 12 atoms), with core potentials beyond Kr, and with diffuse s and p functions for an anion. Differences of its forces gave the harmonic vibrations. Hirshfeld's charges and spins rest on spherical, spin-restricted Hartree–Fock atoms in their ground configurations, with fractional fillings.", "search": "A neutral's shapes, conformers and spins were searched with the learned potential OrbMol-v2, and then with DFT. Each ion was relaxed in its likely spins, first in def2-SVP, from the neutral's structure, from forms that the potential proposed and, with up to 8 atoms, from stretched and bent ones. It's the lowest form that any start reached, even if its bonds changed. Other isomers weren't searched for, and may lie lower.", "energies": "Differences of single points on those structures, with all electrons and scalar relativity (X2C), in x2c-TZVPPall with diffuse s, p and d functions (on H, x2c-TZVPall with a diffuse s). Each electronic state is the lowest found in ωB97X-D3(BJ), and the other methods start from it. Open shells are unrestricted, and so is a singlet where that was found to lower it. The main method is ωB97M-V, whose VV10 term is added after convergence, and B2GP-PLYP is a double hybrid. Each species has the spin that is lowest in ωB97M-V, unless all three other functionals put another lower. PBE0, and r²SCAN more so, tend to spread a hole or an extra electron too widely, which makes such ions too stable. An anion counts only if it holds its electron, in ωB97M-V and at its own structure, since the energy of one that doesn't depends on the basis.", "CCSD(T)": "On BHandHLYP's determinant of the same state, in x2c-QZVPPall with diffuse s to f functions (on H, x2c-TZVPPall with diffuse s and p). The empty orbitals are cut to the natural ones with fillings over about 10⁻⁴, and MP2 adds the rest. The valence is correlated, with the outer core of groups 1 to 12 and the filled d shell of groups 13 and 14. It isn't extrapolated to a complete basis.", "shared_terms": "Every method's value includes the same spin–orbit shift, from two-component X2C with Boettger's screening, in a split-valence basis, with 30% exact and 70% non-collinear Slater exchange, whose spin part is scaled where a transition metal's spin would otherwise change. In tests that scaling itself lowered a state by up to 0.14 eV (2% of an ionisation energy), and which states had it isn't recorded. The shift can also miss much of a degenerate level's lowering, which matters most in small radicals of heavy metals. Adiabatic values and thresholds are for 0 K, with the same unscaled zero-point energies. Vertical ones have none. An affinity is positive where the anion lies below the neutral.", "neutrals_whose_search_was_refined_in_PBE0-D3(BJ)_in_dft": ["CH3"]}, "checks_against_measurements": ["On 24 measured vertical ionisation energies of transition metals' compounds (d⁰ and d¹⁰ halides and oxides, metallocenes and two carbonyls), ωB97M-V is off by a mean of 0.22 eV (2.3%), which passes the limit of 5% that was set beforehand, as do its trends. It had no case like this one, so this counts as unchecked.", "On 23 measured adiabatic ionisation energies of transition metals' compounds (small oxides, carbonyls, Cp compounds and three monofluorides), ωB97M-V is off by a mean of 0.22 eV (2.9%), which passes the limit of 5% that was set beforehand, as do its trends. It had no case like this one, so this counts as unchecked.", "On 16 measured thresholds of dissociative ionisation (of halomethanes, three hydrides and three carbonyls), ωB97M-V is off by a mean of 0.25 eV (2.1%), which passes the limit of 3% that was set beforehand, as do its trends. It had no case like this one, so this counts as unchecked.", "Vertical affinities and the other thresholds have no check of their own."], "check_of_the_search": "120 of these molecules, of up to 25 atoms, were drawn at random and calculated again from other starts, with twice the search. Of 63 main-group ones, 59 kept their ionisation energies and adiabatic affinity within 0.05 eV (about 0.5% of an ionisation energy), and in 1 a value changed by over 0.2 eV or only one search found the ion. Of 57 with a transition metal, 54 kept their ionisation energies and adiabatic affinity within 0.05 eV (about 0.5% of an ionisation energy), and in none a value changed by over 0.2 eV or only one search found the ion.", "check_in_a_second_code": "Psi4 1.11 repeated ωB97M-V's single points for 56 small molecules drawn at random, from its own first guess and with no search for the electronic state. Of 99 adiabatic ionisation energies and affinities, 88 agree within 0.02 eV (about 0.2% of an ionisation energy, or 1% of an affinity), and 9 differ by over 0.1 eV. In 8 of those Psi4's total energies are the higher, as they would be if it stopped in a higher state. The median difference is 0.3 meV. ", "doubts": ["One determinant may give only part of the spin–orbit lowering of the free Lu, so thresholds that produce it may be too high."], "ionisation": {"vertical_ionisation_energy": {"eV": {"ωB97M-V": 6.6, "PBE0-D3(BJ)": 6.38, "r²SCAN-D4": 6.29, "B2GP-PLYP-D3(BJ)": 6.41, "CCSD(T)": 6.53}, "agreement": "They agree on its sign, and span 0.31 eV (5% of ωB97M-V's).", "of_which_eV": {"spin–orbit": 0.01}}, "adiabatic_ionisation_energy": {"eV": {"ωB97M-V": 6.61, "PBE0-D3(BJ)": 6.38, "r²SCAN-D4": 6.28, "B2GP-PLYP-D3(BJ)": 6.43, "CCSD(T)": 6.56}, "agreement": "They agree on its sign, and span 0.33 eV (5% of ωB97M-V's).", "of_which_eV": {"zero-point": 0.03, "spin–orbit": 0.01}}, "the_ion's_relaxation_from_the_neutral's_structure_in_ωB97M-V_eV": -0.01, "the_orbital_that_is_emptied_in_ωB97M-V": {"percent_on": {"Lu 6s": 73, "Lu 5d": 8, "C 2p": 7, "beyond the free atoms' filled and partly filled shells": 9}, "rms_radius_Å": 2.1, "without_that_electron_it_is_a": "doublet"}}, "attachment": {"notes": ["At the neutral's structure, LuMe⁻ isn't bound in these calculations, so no vertical affinity is given.", "The lowest form found of LuMe⁻ doesn't hold its electron in ωB97M-V."]}, "breaking": {"a_threshold_is": "The least energy that an electron has to bring, for two parts at rest in their lowest forms. An ion can appear later than that, since no barrier or rate of breaking is calculated, and attachment happens only at the molecule's resonances, which aren't calculated either. A negative threshold means that the step gives out energy. To break a bond into neutrals or an ion pair, an electron usually has to excite the molecule first, which can take several eV more than the energy given. Only the breaks that are listed were calculated, and another, such as one within a ligand or the loss of H2 or HX, may need less.", "breaks": [{"parts": [{"species": "Lu", "name": "lutetium atom", "spins": {"Lu": "doublet", "Lu⁺": "singlet"}, "in_ωB97M-V_eV": {"adiabatic ionisation energy": 5.27}, "notes": ["The lowest form found of Lu⁻ doesn't hold its electron in ωB97M-V."]}, {"species": "CH3", "name": "methyl radical", "spins": {"CH3": "doublet", "CH3⁺": "singlet", "CH3⁻": "singlet"}, "in_ωB97M-V_eV": {"adiabatic ionisation energy": 9.74, "adiabatic electron affinity": 0.05}}], "thresholds": [{"bond dissociation energy at 0 K": "LuMe → Lu + CH3", "eV": {"ωB97M-V": 3.19, "PBE0-D3(BJ)": 3.1, "r²SCAN-D4": 2.92, "B2GP-PLYP-D3(BJ)": 3.21, "CCSD(T)": 3.15}, "agreement": "They agree on its sign, and span 0.29 eV (9% of ωB97M-V's).", "of_which_eV": {"zero-point": -0.07, "spin–orbit": -0.11}}, {"dissociative ionisation": "e⁻ + LuMe → Lu⁺ + CH3 + 2 e⁻", "eV": {"ωB97M-V": 8.47, "PBE0-D3(BJ)": 8.64, "r²SCAN-D4": 8.8, "B2GP-PLYP-D3(BJ)": 8.36, "CCSD(T)": 8.36}, "agreement": "They agree on its sign, and span 0.44 eV (5% of ωB97M-V's).", "of_which_eV": {"zero-point": -0.07, "spin–orbit": 0.03}, "dissociation_energy_of_LuMe⁺_into_these_in_ωB97M-V_eV": 1.86}, {"dissociative ionisation": "e⁻ + LuMe → Lu + CH3⁺ + 2 e⁻", "eV": {"ωB97M-V": 12.93, "PBE0-D3(BJ)": 13.09, "r²SCAN-D4": 13.07, "B2GP-PLYP-D3(BJ)": 12.99, "CCSD(T)": 12.96}, "agreement": "They agree on its sign, and span 0.16 eV (1% of ωB97M-V's).", "of_which_eV": {"zero-point": -0.03, "spin–orbit": -0.11}, "dissociation_energy_of_LuMe⁺_into_these_in_ωB97M-V_eV": 6.32}, {"dissociative attachment": "e⁻ + LuMe → Lu + CH3⁻", "eV": {"ωB97M-V": 3.14, "PBE0-D3(BJ)": 3.17, "r²SCAN-D4": 3.05, "B2GP-PLYP-D3(BJ)": 3.26, "CCSD(T)": 3.1}, "agreement": "They agree on its sign, and span 0.21 eV (7% of ωB97M-V's).", "of_which_eV": {"zero-point": -0.1, "spin–orbit": -0.11}}, {"ion pair": "e⁻ + LuMe → Lu⁺ + CH3⁻ + e⁻", "eV": {"ωB97M-V": 8.41, "PBE0-D3(BJ)": 8.72, "r²SCAN-D4": 8.93, "B2GP-PLYP-D3(BJ)": 8.41, "CCSD(T)": 8.31}, "agreement": "They agree on its sign, and span 0.62 eV (7% of ωB97M-V's).", "of_which_eV": {"zero-point": -0.1, "spin–orbit": 0.03}}]}], "notes": ["In ωB97M-V the lowest dissociative ionisation here is e⁻ + LuMe → Lu⁺ + CH3 + 2 e⁻, at 8.47 eV. It's the lowest in the other methods too."]}, "structures": [{"species": "LuMe", "spin": "singlet", "spins_relaxed": ["singlet", "triplet"], "starts_relaxed": {"by the learned potential": 34, "by DFT": 10}, "in_ωB97X-D3(BJ)": {"parts": [{"part": "Lu", "count": 1, "Hirshfeld_charge_e": 0.32}, {"part": "Me", "count": 1, "distances_Å": {"Lu–C": 2.236}, "Hirshfeld_charge_e": -0.32}], "zero_point_energy_eV": 0.881, "harmonic_wavenumbers_cm⁻¹": "295 296 473 1174 1425 1426 2988 3066 3070", "atoms_Å": "Lu 0.000 0.000 0.000; C 0.895 -0.588 1.963; H 0.999 -1.679 2.061; H 1.900 -0.157 2.090; H 0.289 -0.244 2.814"}}, {"species": "LuMe⁺", "spin": "doublet", "⟨S²⟩_in_ωB97M-V": 0.75, "starts_relaxed": {"by the learned potential": 10, "by DFT": 3}, "in_ωB97X-D3(BJ)": {"parts": [{"part": "Lu", "count": 1, "Hirshfeld_charge_e": 1.13, "Hirshfeld_spin": 0.93}, {"part": "Me", "count": 1, "distances_Å": {"Lu–C": 2.171}, "Hirshfeld_charge_e": -0.13, "Hirshfeld_spin": 0.07}], "zero_point_energy_eV": 0.908, "harmonic_wavenumbers_cm⁻¹": "414 415 549 1223 1406 1407 3026 3102 3104", "atoms_Å": "Lu 0.000 0.000 0.000; C 0.863 -0.563 1.911; H 0.963 -1.653 1.998; H 1.863 -0.129 2.043; H 0.242 -0.222 2.750"}}], "run_times": ["search over shapes, conformers and spins, with the learned potential OrbMol-v2 (5 atoms): 27 s on 4 vCPUs (AMD EPYC).", "ωB97X-D3(BJ) relaxations of a neutral species, with its vibrations, and its single points in four functionals and with spin–orbit coupling, and its ions at that structure, its Hartree–Fock orbitals and its dipole in small fields, in PySCF, 3 runs (1 to 5 atoms): 35 to 420 s each on 4 vCPUs (AMD EPYC).", "CCSD(T) in a quadruple-zeta basis, in PySCF, 7 runs (1 to 5 atoms): 9 to 145 s each on 4 vCPUs (AMD EPYC).", "search over the ions' shapes, conformers and spins, with the learned potential OrbMol-v2, 2 runs (4 to 5 atoms): 22 to 24 s each on 4 vCPUs (AMD EPYC, Intel Xeon).", "ωB97X-D3(BJ) relaxations of a cation, with its vibrations, and its single points in four functionals and with spin–orbit coupling, in PySCF, 3 runs (1 to 5 atoms): 17 to 280 s each on 4 vCPUs (AMD EPYC).", "ωB97X-D3(BJ) relaxations of an anion, in PySCF, 2 runs (1 to 5 atoms): 185 to 610 s each on 4 vCPUs (AMD EPYC).", "ωB97X-D3(BJ) relaxations of an anion, with its vibrations, and its single points in four functionals and with spin–orbit coupling, in PySCF (4 atoms): 29 s on 4 vCPUs (AMD EPYC)."]}